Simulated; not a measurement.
{"formula": "MgHgSe2", "space_group": "P3m1", "property": "Seebeck coefficient against doping and temperature", "of": {"carriers": "electrons"}, "method": {"name": "Boltzmann equation at a constant relaxation time, on HSE06's bands with spin–orbit coupling, as our own script fitted them to its levels and r²SCAN's", "program": "The DFT code and BoltzTraP2 26.3.1", "known_error": "In our tests on 16 doped crystals with gaps under 1 eV in r²SCAN, it missed 66 measured coefficients by 20 μV/K in the median, and nine in ten by under 70."}, "notes": ["BoltzTraP2 interpolated the bands from 151 k-points that symmetry leaves distinct, and misses further points near the edges by about 1 meV.", "Each mass is that of one parabolic band with as many electrons and the same conductivity or Seebeck coefficient.", "The values without an axis are for grains of all orientations side by side.", "While one sign of carrier conducts, the coefficient depends on how the relaxation time changes with energy, and not on its length. The second set of values has scattering in proportion to the density of states, which in doped crystals missed measurements by more, nearly always falling short, and sometimes had the wrong sign.", "The highest power factor is sought among the dopings of 10¹⁷ to 10²¹ per cm³ that give the coefficient the carriers' own sign, and leave the Fermi level within 0.5 eV of the gap.", "Doping only moves the Fermi level in the static crystal's bands, which is crude at 10²¹ per cm³. Phonon drag and polarons are left out, and whether the crystal can be so doped or so heated isn't calculated.", "The remaining notes are on the crystal's structure and ground state.", "Without spin–orbit coupling, a narrow gap in r²SCAN+rVV10 of a compound of Sb, Te, Hg or Tl can be too wide as well as too narrow."], "caution": "Some of these results are doubtful; see the notes after them.", "structure": {"cell": {"a": 4.279, "c": 6.94}, "sites": [["Mg", "1a", 0, 0, 0], ["Hg", "1b", "1/3", "2/3", 0.4892], ["Se", "1a", 0, 0, 0.6283], ["Se", "1b", "1/3", "2/3", 0.106]], "relaxed_in": "r²SCAN+rVV10", "starting_structure": "a calculated one from the Open Quantum Materials Database"}, "values": {"net_doping_per_cm3": [1e+18, 1e+19, 1e+20, 1e+21], "seebeck_coefficient_microvolt_per_K": {"300 K": [-211, -71, null, null], "600 K": [-301, -130, null, null], "900 K": [-358, -177, null, null]}, "seebeck_coefficient_with_scattering_by_density_of_states_microvolt_per_K": {"300 K": [-161, -38, null, null], "600 K": [-244, -80, null, null], "900 K": [-295, -117, null, null]}, "seebeck_coefficient_by_axis_microvolt_per_K": {"a": {"300 K": [-211, -71, null, null], "600 K": [-301, -130, null, null], "900 K": [-358, -176, null, null]}, "c": {"300 K": [-212, -72, null, null], "600 K": [-303, -132, null, null], "900 K": [-360, -178, null, null]}}, "conductivity_over_relaxation_time_1e18_per_ohm_m_s": {"300 K": [0.25, 2.2, null, null], "600 K": [0.23, 2.1, null, null], "900 K": [0.21, 1.9, null, null]}, "conductivity_over_relaxation_time_by_axis_1e18_per_ohm_m_s": {"a": {"300 K": [0.27, 2.4, null, null], "600 K": [0.25, 2.3, null, null], "900 K": [0.23, 2.1, null, null]}, "c": {"300 K": [0.2, 1.8, null, null], "600 K": [0.18, 1.7, null, null], "900 K": [0.17, 1.6, null, null]}}, "undoped_seebeck_coefficient_microvolt_per_K": {"600 K": -656, "900 K": -450}, "undoped_seebeck_coefficient_with_scattering_by_density_of_states_microvolt_per_K": {"600 K": -867, "900 K": -576}, "undoped_seebeck_coefficient_by_axis_microvolt_per_K": {"a": {"600 K": -590, "900 K": -404}, "c": {"600 K": -863, "900 K": -591}}, "undoped_conductivity_over_relaxation_time_1e18_per_ohm_m_s": {"600 K": 0.00015, "900 K": 0.0081}, "undoped_conductivity_over_relaxation_time_by_axis_1e18_per_ohm_m_s": {"a": {"600 K": 0.00017, "900 K": 0.0092}, "c": {"600 K": 0.00011, "900 K": 0.006}}, "undoped_carriers_of_each_sign_per_cm3": {"600 K": 560000000000000.0, "900 K": 3.4e+16}, "fermi_level_above_the_conduction_band_bottom_eV": {"300 K": [0.01, 0.14, null, null], "600 K": [-0.04, 0.12, null, null], "900 K": [-0.13, 0.09, null, null]}, "conductivity_mass_in_electron_masses": {"300 K": [0.11, 0.13, null, null], "600 K": [0.12, 0.14, null, null], "900 K": [0.14, 0.14, null, null]}, "seebeck_mass_in_electron_masses": {"300 K": [0.11, 0.11, null, null], "600 K": [0.11, 0.12, null, null], "900 K": [0.12, 0.12, null, null]}, "highest_power_factor_over_relaxation_time_1e10_W_per_m_K2_s": {"300 K": 1.3, "600 K": 3.5, "900 K": 6.4}, "doping_at_that_power_factor_per_cm3": {"300 K": 3e+18, "600 K": 1e+19, "900 K": 2e+19}, "seebeck_coefficient_at_that_power_factor_microvolt_per_K": {"300 K": -133, "600 K": -133, "900 K": -134}, "gap_of_these_bands_eV": 1.03}, "ground_state": {"method": "r²SCAN+rVV10", "program": "dft", "energy_above_hull_meV_per_atom": 38, "magnetic_order": "none"}, "notes_on_the_results": {"notes": ["The bands are r²SCAN's, corrected by a fit to HSE06's own levels at 48 k-points. Near the edges the fit misses a point that is left out of it by about 4 meV, on average.", "The bands have a gap of 1.03 eV, against a gap of 0.62 eV in r²SCAN with spin–orbit coupling.", "Within 0.3 eV of their bottom, the conduction bands have minima at Γ (one valley).", "The undoped values hang on the gap, and the coefficient above all on the assumption that electrons and holes have the same relaxation time. At 600 and 900 K they hold only for a perfect crystal, since a real one's defects can outnumber so few carriers. At 600 K the coefficient can be tens of μV/K off, since the sums count no state over 18 kT from the Fermi level. At 300 K the gap is too wide for the sums to give them.", "A null Seebeck coefficient at one doping is where the Fermi level would lie over 0.5 eV beyond the gap, which wasn't calculated."]}, "run_times": {"this_property": ["r²SCAN single point, 2 runs (4 atoms): 5 s (108 k-points) and 10 s (450 k-points) on 4 vCPUs (AMD EPYC).", "r²SCAN single point with band energies, 2 runs (4 atoms, 243 k-points): 5 s (bands at 4 k-points) and 13 s (bands at 173 k-points) on 4 vCPUs (AMD EPYC).", "r²SCAN+SOC single point with band energies, 2 runs (4 atoms, 240 k-points): 9 s (bands at 56 k-points) and 11 s (bands at 54 k-points) on 16 vCPUs (AMD EPYC).", "r²SCAN+SOC single point with band energies, 4 runs (4 atoms, 240 k-points): from 17 s (bands at 6 k-points) to 21 s (bands at 41 k-points) on 4 vCPUs (AMD EPYC), summing to 74 s.", "Gaussian-process model of a hybrid's correction to the bands, 3 runs: 1 to 2 s each on 4 vCPUs (AMD EPYC), summing to 4 s.", "HSE06+SOC single point with band energies, 2 runs (4 atoms, 75 k-points, light settings): 80 s (bands at 16 k-points) and 90 s (bands at 20 k-points) on 16 vCPUs (AMD EPYC).", "BoltzTraP2, band interpolation and Boltzmann transport (4 atoms, 8 bands, 151 irreducible k-points): 13 s on 4 vCPUs (AMD EPYC).", "BoltzTraP2, band interpolation and search for valleys (4 atoms, 8 bands, 151 irreducible k-points): 12 s on 4 vCPUs (AMD EPYC).", "Together these used 60 vCPU-minutes."]}}